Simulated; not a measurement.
{"formula": "TlGeIO6", "space_group": "P312", "property": "relaxed structure and formation energy", "method": {"name": "r²SCAN", "program": "our DFT code", "known_error": "On oxides and halides in our tests, it missed measured formation enthalpies by 0.07 eV per atom and volumes by 1% on average. Its competing phases and elements may have used any of our builds. Put on one zero, their energies agreed within 0.13 meV per atom in nine of ten, but about one magnetic run in fifty ended in another state."}, "notes": ["A learned potential took the relaxation's first steps, and DFT finished it. No distortion of lower symmetry was looked for, except any that an order of spins or orbitals brings, so the crystal may be unstable against one.", "The values with spin–orbit coupling rest on a further run, with no atom moved. All the others leave it out. In our tests on six compounds, our DFT code and VASP differed by 0.01 eV per atom on average in the coupling's effect on the formation energy.", "The hull is built from a list of measured and predicted phases of these elements, in the same method. Most of those were relaxed by a learned potential and then loosely by DFT, which in a few left the potential's cell as it was.", "Without spin–orbit coupling, which lowers free atoms of Tl, Pb, Bi and Po, the cohesive energy is too high.", "Our list of phases has no other structure of this formula, so none was compared.", "The gap in r²SCAN is typically 20 to 30% too narrow, by our tests."], "values": {"formation_energy_eV_per_atom": -0.887, "energy_above_hull_meV_per_atom": 55, "cohesive_energy_eV_per_atom": 3.58, "band_gap_eV": 2.26, "gap_is_direct": false, "least_direct_gap_eV": 2.49, "density_g_per_cm3": 5.93, "volume_Å3_per_atom": 15.55, "magnetic_order": "none", "formation_energy_with_spin_orbit_eV_per_atom": -0.855, "band_gap_with_spin_orbit_eV": 2.24, "least_direct_gap_with_spin_orbit_eV": 2.47, "dimensions_of_bonding": 3, "is_polar": false, "nearest_neighbours_Å": {"I–O": 1.89, "Ge–O": 1.91, "Tl–O": 2.86}, "neighbours": {"Tl": "6 O at 2.86 Å", "Ge": "6 O at 1.91 Å [GeO₆ octahedron, angles 80 to 98°]", "I": "6 O at 1.89 Å [IO₆ octahedron, angles 80 to 98°]", "O": "1 I at 1.89 Å, 1 Ge at 1.91 Å (I–O–Ge 100°) and 1 Tl at 2.86 Å"}, "lowest_mixture_of_other_formulas": [{"formula": "Tl(IO3)3", "space_group": "R-3", "share_of_atoms": 0.374, "formation_energy_eV_per_atom": -0.376, "structure_is_from": "the Materials Project"}, {"formula": "GeO2", "space_group": "P4_2/mnm", "share_of_atoms": 0.333, "formation_energy_eV_per_atom": -1.818, "structure_is_from": "the Materials Project"}, {"formula": "Tl6IO12", "space_group": "R-3", "share_of_atoms": 0.235, "formation_energy_eV_per_atom": -0.712, "structure_is_from": "Alexandria"}, {"formula": "Tl2(IO3)3", "space_group": "P-1", "share_of_atoms": 0.058, "formation_energy_eV_per_atom": -0.489, "structure_is_from": "the Materials Project"}], "energy_above_that_mixture_meV_per_atom": 55}, "structure": {"cell": {"a": 5.038, "c": 6.366}, "sites": [["Tl", "1a", 0, 0, 0], ["Ge", "1d", "1/3", "2/3", 0.5], ["I", "1f", "2/3", "1/3", 0.5], ["O", "6l", 0.3827, 0.0018, 0.6678]], "relaxed_in": "r²SCAN", "before_relaxation": {"source": "a calculated one, made by putting other elements into a structure from the Materials Project or the Crystallography Open Database and relaxing it with the learned potential PET-OMat", "space_group": "P312", "cell": {"a": 5.117, "c": 6.45}, "sites": [["Tl", "1a", 0, 0, 0], ["Ge", "1d", "1/3", "2/3", 0.5], ["I", "1f", "2/3", "1/3", 0.5], ["O", "6l", 0.3846, 0.0022, 0.6691]]}}, "notes_on_the_results": {"notes": ["Through its 6 O, Tl shares corners with 6 Ge and 6 I. Through its 6 O, Ge shares edges with 3 I, and corners with 6 Tl. Through its 6 O, I shares edges with 3 Ge, and corners with 6 Tl.", "The formation energy is relative to hcp Tl, diamond Ge, solid I₂ and O₂ molecules.", "No moments survive from a start with parallel spins.", "The band gap is indirect, from a point near k = (0.67, −0.33, 0.21) to A. The least direct gap lies at A. Here k is in the reciprocal axes of the conventional cell."]}, "run_times": {"relaxation_and_ground_state": ["The learned potential PET-MAD, first guess at the structure, which DFT may not use (9 atoms): 17 s on 4 vCPUs (Intel Xeon).", "Our DFT code, r²SCAN single point, 2 runs (9 atoms): 10 s (48 k-points) and 23 s (81 k-points, spin-polarised) on 4 vCPUs (Intel Xeon).", "Our DFT code, r²SCAN relaxation (9 atoms, 81 k-points, 7 steps): 15 s on 4 vCPUs (Intel Xeon).", "Our DFT code, r²SCAN relaxation (9 atoms, 294 k-points, 2 steps): 7 s on 16 vCPUs (Intel Xeon).", "Our DFT code, r²SCAN single point with band energies, 3 runs (9 atoms, 81 k-points): from 10 s (bands at 22 k-points) to 23 s (bands at 67 k-points) on 4 vCPUs (Intel Xeon), summing to 46 s.", "Our DFT code, r²SCAN+SOC single point with band energies (9 atoms, 48 k-points, bands at 10 k-points): 16 s on 4 vCPUs (Intel Xeon).", "Together these used 10 vCPU-minutes."]}}